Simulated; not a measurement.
{"formula": "CeFe4P12", "space_group": "Im-3", "property": "a calculation that gave no result", "of": "the paramagnet's gap, local moment and mass enhancement, from its frontier d bands alone", "method": {"name": "DMFT on the frontier bands, starting from the crystal as relaxed in HSE06", "program": "Quantum ESPRESSO 7.5", "settings": {"bands": "r2scan", "kelvin": 600}, "in_general": "Dynamical mean-field theory, by quantum Monte Carlo without magnetic order, on only the r²SCAN d bands at the Fermi level, which must stand apart. U and J come from the constrained RPA, raised by 15% (PBEsol's by 30%) where only some d orbitals count. Only density–density terms are kept. Correlations between atoms, spin–orbit coupling and other bands, which may narrow a gap, are left out. Quantum ESPRESSO gives the bands, our DFT code U and J, w2dynamics the impurity's solution, and TRIQS the lattice sums. Our own scripts choose the bands, run the loop, fit the self-energy, and derive gaps, masses and γ."}, "notes": ["Its times may leave out other runs that it had begun."], "structure": {"cell": {"a": 7.731}, "sites": [["Ce", "2a", 0, 0, 0], ["Fe", "8c", 0.25, 0.25, 0.25], ["P", "24g", 0, 0.1499, 0.3536]], "relaxed_in": "HSE06", "starting_structure": "a calculated one from the Materials Project"}, "notes_on_the_results": {"notes": ["In r²SCAN without spin, each d shell that this method considers has few states near the Fermi level on one side of it, so none counts as open. Ce is taken as trivalent, as its moment in the ground state suggests, and Nd's pseudopotential, which has no 4f levels, stands in for it."]}, "run_times": {"this_calculation": ["Quantum ESPRESSO, r²SCAN ground state and orbital-projected bands (17 atoms): 3.7 min on 16 vCPUs (AMD EPYC)."]}}